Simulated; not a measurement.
{"formula": "Sr5Ca3Si4", "space_group": "Pm", "property": "effective masses", "method": {"name": "r²SCAN without spin–orbit coupling or phonons, as the bare bands' conductivity masses, averaged over each edge's carriers at 300 K", "program": "The DFT code and BoltzTraP2 26.3.1", "known_error": "In our tests against HSE06 with spin–orbit coupling, r²SCAN's mean masses were 8% off for the electrons of 12 semiconductors and 13% off for the holes of nine, which were mostly too light."}, "notes": ["A carrier's mass is the harmonic mean over directions.", "The distance to the next band is the least at one k-point, among the states within 0.1 eV of the edge."], "structure": {"cell": {"a": 8.112, "b": 4.983, "c": 9.218, "beta": 90.7}, "sites": [["Sr", "1a", 0, 0, 0], ["Sr", "1a", 0.1273, 0, 0.3999], ["Sr", "1a", 0.4943, 0, 0.1363], ["Sr", "1b", 0.4601, 0.5, 0.4981], ["Sr", "1b", 0.9493, 0.5, 0.649], ["Ca", "1a", 0.62, 0, 0.7482], ["Ca", "1b", 0.329, 0.5, 0.894], ["Ca", "1b", 0.8246, 0.5, 0.244], ["Si", "1a", 0.2434, 0, 0.7261], ["Si", "1a", 0.7327, 0, 0.4264], ["Si", "1b", 0.2084, 0.5, 0.2074], ["Si", "1b", 0.7077, 0.5, 0.9245]], "relaxed_in": "r²SCAN", "starting_structure": "a calculated one from the Materials Project"}, "values": {"electron_mass_mₑ": 0.27, "electron_masses_by_direction_mₑ": {"along b": 0.13, "along c": 0.58, "normal to the bc plane": 0.69}, "electron_density_of_states_mass_mₑ": 0.36, "effective_density_of_conduction_states_at_300_K_per_cm3": 5.4e+18, "conduction_bottom_at": "Γ", "distance_to_the_next_conduction_band_eV": 0.69, "hole_mass_mₑ": 0.94, "hole_masses_by_direction_mₑ": {"normal to the bc plane": 0.65, "along b": 0.65, "along c": 7.2}, "hole_density_of_states_mass_mₑ": 2.4, "effective_density_of_valence_states_at_300_K_per_cm3": 9.3e+19, "valence_top_at": "Γ", "distance_to_the_next_valence_band_eV": 0.02}, "ground_state": {"method": "r²SCAN", "program": "dft", "energy_above_hull_meV_per_atom": 4, "magnetic_order": "none"}, "notes_on_the_results": {"notes": ["The remaining notes are on the crystal's structure and ground state.", "At its size, the gap in r²SCAN is typically 20 to 40% too narrow, by our tests, and can be under half the real one."]}, "run_times": {"this_property": ["r²SCAN single point with band energies, 6 runs (12 atoms, 60 k-points): from 10 s (bands at 46 k-points) to 36 s (bands at 259 k-points) on 16 vCPUs (AMD EPYC), summing to 2.1 min.", "BoltzTraP2, band interpolation and Boltzmann transport (12 atoms, 8 bands, 728 irreducible k-points): 27 s on 4 vCPUs (AMD EPYC).", "Together these used 36 vCPU-minutes."]}}